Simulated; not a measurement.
{"material": "amorphous Al₀.₅Ti₀.₅O₁.₅N₀.₁₇ on 3C-SiC", "family": "amorphous insulators on silicon, germanium and other cubic channels", "design": {"channel": "3C-SiC", "host": "Ti", "guest": "Al", "share": 0.5, "nitrogen": 0.1}, "what": "one periodic stack of amorphous Al₀.₅Ti₀.₅O₁.₅N₀.₁₇ and 3C-SiC(001), with two interfaces", "formula": "Al17Ti17C60N7O69Si70", "method": "A stack is periodic, with two abrupt interfaces on 3C-SiC(001), and has no native oxide, interlayer, hydrogen or fixed charge. Both of the channel's faces end in Si. The insulator has just enough extra anions to take the electrons of the faces' cut bonds. The insulator was melted and quenched between the faces by the learned potential PET-MAD, with every mass set to 25 u, under restraints that keep the channel whole, its back bonds free of anions, the anions apart and the film unpolarised. Then r²SCAN relaxed it for up to about eight steps at one k-point, with the channel's inner planes held, and lined up the two sides by the potentials at their atoms. The insulator's edges are medians over 6 cells of the glass alone, which PET-MAD quenched and r²SCAN relaxed. They are from PBE0 with 1/ε∞ of exact exchange, in one snapshot of PET-MAD's zero-point and 300 K vibrations. The channel's edges are HSE06's at r²SCAN's lattice, with the valence edge raised as spin–orbit coupling raises r²SCAN's. The code is our DFT code, but for the channel's lattice and spin–orbit shift and the glass's ε∞, which are VASP's.", "check_against_measurements": {"summary": "This method failed its check, against internal photoemission from one group on 12 channels and photoemission from seven groups on silicon. Between channels, a change in the insulator's conduction edge over the channel's valence edge was 0.68 eV off (root mean square), where 0.5 was allowed and predicting no change gives 0.70. A change of insulator was 0.69 eV off for electrons, against 0.64, and 0.87 for holes, against 0.92. Without silica, both were about twice as far off as predicting no change. Against internal photoemission, the conduction edges of insulators other than silica lay 0.5 eV too low on silicon, on average, and 0.5 eV too high on germanium. Barriers for holes were 0.7 eV too high on average, and Al₂O₃'s and HfO₂'s on silicon 0.9 to 2.3 eV too high. Nine of the alloy channels weren't compared, SiGe among them. The channel's gap, which the barrier for electrons subtracts, is unchecked, as are the density, the permittivity and the bonds.", "properties": {}}, "caveats": ["The potential feels no long-range field, and it sets where the ions near the interface end up, and so the interface's dipole. Melting eight pairs again in r²SCAN moved their mean barriers by up to 0.7 eV, and the standard errors leave that out.", "A stack has a gap if r²SCAN gives it over 0.3 eV at its one k-point. The others are averaged in, and the mean is unsound if they are the majority.", "By our own rule, a cell is partly crystallised if its cations' strongest Bragg peak is over half a perfect crystal's. Glassy ones have 0.15 to 0.4 of it, and some lie between.", "The hybrid's gaps of these glasses can miss those of real films by about 2 eV either way. Silica's is 9.9 eV against a measured 8.9 (Afanas'ev and Stesmans, 2000)."], "this_stack": {"electron_barrier_ev": 1.16, "hole_barrier_ev": 1.494, "r2scan_gap_at_one_k_point_ev": 2.2}, "mean_of_all_stacks": {"electron_barrier_ev": 0.93, "hole_barrier_ev": 1.72, "percent_with_a_gap": 100.0}, "partly_crystallised": false, "strongest_bragg_peak_of_the_cations": 0.29, "mean_atom_of_the_channel_faces": {"bonds_to_insulator_anions": 2.0, "bonds_to_insulator_cations": 0.0, "bonds_along_the_face": 0.0, "share_with_under_four_bonds": 0.0}, "largest_force_left_ev_angstrom": 0.12, "quench_ps": 14.4, "structure_from_learned_potential": {"lattice_angstrom": [[8.708, 4.354, 0.0], [-4.354, 8.708, 0.0], [0.0, 0.0, 29.58]], "sites_fractional": [["Si", 0.9692, 0.9937, 0.4438], ["Si", 0.3374, 0.1114, 0.4467], ["Si", 0.1964, 0.3986, 0.4402], ["Si", 0.4822, 0.4916, 0.4375], ["Si", 0.4047, 0.8023, 0.4385], ["Si", 0.6811, 0.8969, 0.4338], ["Si", 0.6203, 0.2083, 0.4366], ["Si", 0.9047, 0.3026, 0.4407], ["Si", 0.7592, 0.6041, 0.4482], ["Si", 0.122, 0.7022, 0.4459], ["C", 0.254, 0.2459, 0.4069], ["C", 0.3534, 0.9567, 0.4059], ["C", 0.4465, 0.6491, 0.403], ["C", 0.5501, 0.3501, 0.4016], ["C", 0.6515, 0.0526, 0.4011], ["C", 0.7411, 0.7448, 0.4036], ["C", 0.8474, 0.4592, 0.409], ["C", 0.9481, 0.1474, 0.4053], ["C", 0.0472, 0.8489, 0.4093], ["C", 0.1504, 0.5527, 0.4055], ["Si", 0.1025, 0.1964, 0.3693], ["Si", 0.1986, 0.9036, 0.37], ["Si", 0.2969, 0.5999, 0.3672], ["Si", 0.3992, 0.2981, 0.3672], ["Si", 0.4986, 0.002, 0.3665], ["Si", 0.5959, 0.6968, 0.3663], ["Si", 0.7018, 0.4039, 0.368], ["Si", 0.8025, 0.1003, 0.3662], ["Si", 0.8988, 0.7961, 0.3692], ["Si", 0.9979, 0.5043, 0.3698], ["C", 0.15, 0.05, 0.3312], ["C", 0.45, 0.15, 0.3312], ["C", 0.35, 0.45, 0.3312], ["C", 0.65, 0.55, 0.3312], ["C", 0.55, 0.85, 0.3312], ["C", 0.85, 0.95, 0.3312], ["C", 0.75, 0.25, 0.3312], ["C", 0.05, 0.35, 0.3312], ["C", 0.95, 0.65, 0.3312], ["C", 0.25, 0.75, 0.3312], ["Si", 0.0, 0.0, 0.2944], ["Si", 0.3, 0.1, 0.2944], ["Si", 0.2, 0.4, 0.2944], ["Si", 0.5, 0.5, 0.2944], ["Si", 0.4, 0.8, 0.2944], ["Si", 0.7, 0.9, 0.2944], ["Si", 0.6, 0.2, 0.2944], ["Si", 0.9, 0.3, 0.2944], ["Si", 0.8, 0.6, 0.2944], ["Si", 0.1, 0.7, 0.2944], ["C", 0.25, 0.25, 0.2576], ["C", 0.35, 0.95, 0.2576], ["C", 0.45, 0.65, 0.2576], ["C", 0.55, 0.35, 0.2576], ["C", 0.65, 0.05, 0.2576], ["C", 0.75, 0.75, 0.2576], ["C", 0.85, 0.45, 0.2576], ["C", 0.95, 0.15, 0.2576], ["C", 0.05, 0.85, 0.2576], ["C", 0.15, 0.55, 0.2576], ["Si", 0.1, 0.2, 0.2208], ["Si", 0.2, 0.9, 0.2208], ["Si", 0.3, 0.6, 0.2208], ["Si", 0.4, 0.3, 0.2208], ["Si", 0.5, 1.0, 0.2208], ["Si", 0.6, 0.7, 0.2208], ["Si", 0.7, 0.4, 0.2208], ["Si", 0.8, 0.1, 0.2208], ["Si", 0.9, 0.8, 0.2208], ["Si", 1.0, 0.5, 0.2208], ["C", 0.15, 0.05, 0.184], ["C", 0.45, 0.15, 0.184], ["C", 0.35, 0.45, 0.184], ["C", 0.65, 0.55, 0.184], ["C", 0.55, 0.85, 0.184], ["C", 0.85, 0.95, 0.184], ["C", 0.75, 0.25, 0.184], ["C", 0.05, 0.35, 0.184], ["C", 0.95, 0.65, 0.184], ["C", 0.25, 0.75, 0.184], ["Si", 0.0, 0.0, 0.1472], ["Si", 0.3, 0.1, 0.1472], ["Si", 0.2, 0.4, 0.1472], ["Si", 0.5, 0.5, 0.1472], ["Si", 0.4, 0.8, 0.1472], ["Si", 0.7, 0.9, 0.1472], ["Si", 0.6, 0.2, 0.1472], ["Si", 0.9, 0.3, 0.1472], ["Si", 0.8, 0.6, 0.1472], ["Si", 0.1, 0.7, 0.1472], ["C", 0.25, 0.25, 0.1104], ["C", 0.35, 0.95, 0.1104], ["C", 0.45, 0.65, 0.1104], ["C", 0.55, 0.35, 0.1104], ["C", 0.65, 0.05, 0.1104], ["C", 0.75, 0.75, 0.1104], ["C", 0.85, 0.45, 0.1104], ["C", 0.95, 0.15, 0.1104], ["C", 0.05, 0.85, 0.1104], ["C", 0.15, 0.55, 0.1104], ["Si", 0.1022, 0.1987, 0.0745], ["Si", 0.2001, 0.9004, 0.0748], ["Si", 0.296, 0.5995, 0.0722], ["Si", 0.3964, 0.3025, 0.073], ["Si", 0.4985, 0.0026, 0.0744], ["Si", 0.6021, 0.7008, 0.0724], ["Si", 0.6997, 0.4028, 0.0742], ["Si", 0.7977, 0.1028, 0.0754], ["Si", 0.8961, 0.7979, 0.0718], ["Si", 0.0015, 0.5003, 0.0714], ["C", 0.151, 0.0484, 0.0382], ["C", 0.4472, 0.1507, 0.0372], ["C", 0.3427, 0.4503, 0.033], ["C", 0.6515, 0.549, 0.0355], ["C", 0.548, 0.8557, 0.0363], ["C", 0.8445, 0.9564, 0.0374], ["C", 0.7471, 0.2503, 0.0386], ["C", 0.0536, 0.3442, 0.0371], ["C", 0.9456, 0.6491, 0.0304], ["C", 0.2468, 0.7543, 0.0375], ["Si", 0.9968, 0.0093, 0.0033], ["Si", 0.3017, 0.0871, 0.9997], ["Si", 0.1996, 0.3668, 0.9947], ["Si", 0.4976, 0.5058, 0.9996], ["Si", 0.3959, 0.7956, 0.0003], ["Si", 0.6891, 0.9335, 0.0023], ["Si", 0.5915, 0.2199, 0.0027], ["Si", 0.9026, 0.2881, 0.0038], ["Si", 0.7978, 0.5666, 0.9919], ["Si", 0.0945, 0.7295, 0.9982], ["Ti", 0.1675, 0.264, 0.9056], ["O", 0.9881, 0.262, 0.8737], ["O", 0.7596, 0.2508, 0.4659], ["O", 0.9774, 0.8569, 0.7217], ["Ti", 0.7591, 0.9617, 0.7896], ["O", 0.4925, 0.0494, 0.573], ["O", 0.7367, 0.6141, 0.9436], ["O", 0.9973, 0.9696, 0.6259], ["Ti", 0.3331, 0.9223, 0.8811], ["Ti", 0.5952, 0.5699, 0.7024], ["Ti", 0.0503, 0.008, 0.6882], ["O", 0.674, 0.2892, 0.8361], ["O", 0.2489, 0.8137, 0.7468], ["Al", 0.5002, 0.8724, 0.5947], ["Al", 0.6627, 0.1187, 0.5861], ["O", 0.4001, 0.2288, 0.7872], ["N", 0.9253, 0.1468, 0.6962], ["O", 0.5477, 0.852, 0.4655], ["Ti", 0.6719, 0.595, 0.5836], ["O", 0.1272, 0.4212, 0.9474], ["O", 0.1887, 0.0026, 0.5722], ["O", 0.0124, 0.8614, 0.8483], ["O", 0.8556, 0.4174, 0.9741], ["O", 0.8025, 0.0269, 0.8878], ["Al", 0.7847, 0.845, 0.524], ["O", 0.3501, 0.9409, 0.972], ["O", 0.342, 0.4461, 0.4658], ["O", 0.1433, 0.0819, 0.745], ["O", 0.0363, 0.6531, 0.488], ["O", 0.6015, 0.0355, 0.8061], ["O", 0.516, 0.4232, 0.7294], ["O", 0.7774, 0.796, 0.8136], ["Al", 0.0163, 0.649, 0.548], ["O", 0.2908, 0.2756, 0.5733], ["O", 0.8116, 0.4145, 0.6913], ["N", 0.9007, 0.0932, 0.8031], ["O", 0.4904, 0.1636, 0.4663], ["N", 0.4607, 0.6567, 0.9693], ["O", 0.8323, 0.5154, 0.837], ["Al", 0.1311, 0.3509, 0.5732], ["O", 0.71, 0.2736, 0.6113], ["Al", 0.9717, 0.5952, 0.6359], ["Al", 0.9856, 0.1799, 0.7557], ["O", 0.037, 0.8738, 0.9745], ["O", 0.764, 0.6297, 0.732], ["O", 0.0516, 0.3482, 0.4662], ["Ti", 0.9708, 0.0415, 0.8629], ["N", 0.2559, 0.22, 0.9673], ["O", 0.8489, 0.7398, 0.6512], ["O", 0.2706, 0.7567, 0.4676], ["Ti", 0.3273, 0.5867, 0.5799], ["O", 0.03, 0.0377, 0.4912], ["O", 0.6025, 0.1861, 0.699], ["Al", 0.0991, 0.7227, 0.7361], ["O", 0.489, 0.8935, 0.6537], ["O", 0.0675, 0.4148, 0.6272], ["O", 0.1713, 0.0676, 0.8902], ["Al", 0.6381, 0.9994, 0.9114], ["O", 0.9452, 0.3546, 0.771], ["Al", 0.9123, 0.5059, 0.7362], ["Ti", 0.8213, 0.8948, 0.6094], ["O", 0.1671, 0.5172, 0.5493], ["N", 0.0591, 0.5753, 0.6968], ["O", 0.2809, 0.7492, 0.8825], ["O", 0.4969, 0.5489, 0.5594], ["O", 0.6226, 0.5713, 0.6408], ["O", 0.9481, 0.1483, 0.9752], ["Ti", 0.9332, 0.6929, 0.8332], ["O", 0.3438, 0.7811, 0.5845], ["N", 0.7956, 0.0233, 0.5557], ["O", 0.707, 0.9183, 0.7263], ["O", 0.7831, 0.6822, 0.4958], ["O", 0.7082, 0.8622, 0.954], ["Ti", 0.8575, 0.3391, 0.8327], ["O", 0.945, 0.8231, 0.5526], ["O", 0.4194, 0.0076, 0.7256], ["O", 0.0473, 0.5981, 0.8746], ["Al", 0.3658, 0.8426, 0.697], ["O", 0.4729, 0.6977, 0.711], ["Ti", 0.1938, 0.4494, 0.6712], ["O", 0.2661, 0.3939, 0.8777], ["Al", 0.3233, 0.1133, 0.5526], ["O", 0.004, 0.6373, 0.7783], ["O", 0.2738, 0.3042, 0.7002], ["O", 0.2797, 0.0838, 0.4957], ["Al", 0.6007, 0.725, 0.933], ["O", 0.6382, 0.0823, 0.9726], ["Al", 0.1754, 0.8604, 0.6086], ["Ti", 0.999, 0.0551, 0.5522], ["O", 0.2167, 0.8951, 0.6654], ["O", 0.8133, 0.9358, 0.4663], ["Al", 0.8157, 0.7854, 0.7079], ["O", 0.7074, 0.0202, 0.64], ["O", 0.3331, 0.9703, 0.8236], ["O", 0.005, 0.2334, 0.5585], ["O", 0.6173, 0.528, 0.4664], ["Al", 0.2856, 0.9858, 0.7676], ["Ti", 0.769, 0.2499, 0.6696], ["Ti", 0.5256, 0.1805, 0.8338], ["O", 0.5482, 0.3589, 0.9743], ["Al", 0.5843, 0.004, 0.6906], ["O", 0.3251, 0.5363, 0.6392], ["Ti", 0.4353, 0.2589, 0.7287], ["Ti", 0.1993, 0.5748, 0.9024], ["N", 0.6637, 0.7889, 0.5752], ["O", 0.0991, 0.695, 0.6047], ["O", 0.4981, 0.1065, 0.8899], ["O", 0.1692, 0.6578, 0.9575], ["O", 0.5303, 0.8516, 0.8962], ["O", 0.8746, 0.5652, 0.5816]]}, "structure_after_r2scan": {"lattice_angstrom": [[8.708, 4.354, 0.0], [-4.354, 8.708, 0.0], [0.0, 0.0, 29.58]], "sites_fractional": [["Si", 0.9734, 0.9903, 0.4423], ["Si", 0.3385, 0.1135, 0.4477], ["Si", 0.199, 0.3992, 0.4401], ["Si", 0.4859, 0.4935, 0.4374], ["Si", 0.4076, 0.8031, 0.4381], ["Si", 0.6844, 0.8967, 0.4348], ["Si", 0.6223, 0.208, 0.4367], ["Si", 0.9063, 0.3027, 0.4403], ["Si", 0.7643, 0.6029, 0.4469], ["Si", 0.127, 0.6991, 0.446], ["C", 0.2555, 0.2458, 0.4072], ["C", 0.3541, 0.9582, 0.4066], ["C", 0.448, 0.6497, 0.4028], ["C", 0.5519, 0.3503, 0.402], ["C", 0.6538, 0.052, 0.4016], ["C", 0.7429, 0.7454, 0.4036], ["C", 0.849, 0.4588, 0.4085], ["C", 0.9495, 0.1464, 0.4055], ["C", 0.048, 0.8453, 0.4089], ["C", 0.1527, 0.5519, 0.4051], ["Si", 0.1037, 0.1966, 0.3695], ["Si", 0.1998, 0.903, 0.3701], ["Si", 0.2985, 0.6002, 0.3671], ["Si", 0.4005, 0.2982, 0.3675], ["Si", 0.4997, 0.0027, 0.367], ["Si", 0.5973, 0.6975, 0.3664], ["Si", 0.7024, 0.404, 0.368], ["Si", 0.8031, 0.1, 0.3664], ["Si", 0.8993, 0.7958, 0.369], ["Si", 0.9995, 0.5042, 0.3696], ["C", 0.15, 0.05, 0.3312], ["C", 0.45, 0.15, 0.3312], ["C", 0.35, 0.45, 0.3312], ["C", 0.65, 0.55, 0.3312], ["C", 0.55, 0.85, 0.3312], ["C", 0.85, 0.95, 0.3312], ["C", 0.75, 0.25, 0.3312], ["C", 0.05, 0.35, 0.3312], ["C", 0.95, 0.65, 0.3312], ["C", 0.25, 0.75, 0.3312], ["Si", 0.0, 0.0, 0.2944], ["Si", 0.3, 0.1, 0.2944], ["Si", 0.2, 0.4, 0.2944], ["Si", 0.5, 0.5, 0.2944], ["Si", 0.4, 0.8, 0.2944], ["Si", 0.7, 0.9, 0.2944], ["Si", 0.6, 0.2, 0.2944], ["Si", 0.9, 0.3, 0.2944], ["Si", 0.8, 0.6, 0.2944], ["Si", 0.1, 0.7, 0.2944], ["C", 0.25, 0.25, 0.2576], ["C", 0.35, 0.95, 0.2576], ["C", 0.45, 0.65, 0.2576], ["C", 0.55, 0.35, 0.2576], ["C", 0.65, 0.05, 0.2576], ["C", 0.75, 0.75, 0.2576], ["C", 0.85, 0.45, 0.2576], ["C", 0.95, 0.15, 0.2576], ["C", 0.05, 0.85, 0.2576], ["C", 0.15, 0.55, 0.2576], ["Si", 0.1, 0.2, 0.2208], ["Si", 0.2, 0.9, 0.2208], ["Si", 0.3, 0.6, 0.2208], ["Si", 0.4, 0.3, 0.2208], ["Si", 0.5, 1.0, 0.2208], ["Si", 0.6, 0.7, 0.2208], ["Si", 0.7, 0.4, 0.2208], ["Si", 0.8, 0.1, 0.2208], ["Si", 0.9, 0.8, 0.2208], ["Si", 1.0, 0.5, 0.2208], ["C", 0.15, 0.05, 0.184], ["C", 0.45, 0.15, 0.184], ["C", 0.35, 0.45, 0.184], ["C", 0.65, 0.55, 0.184], ["C", 0.55, 0.85, 0.184], ["C", 0.85, 0.95, 0.184], ["C", 0.75, 0.25, 0.184], ["C", 0.05, 0.35, 0.184], ["C", 0.95, 0.65, 0.184], ["C", 0.25, 0.75, 0.184], ["Si", 0.0, 0.0, 0.1472], ["Si", 0.3, 0.1, 0.1472], ["Si", 0.2, 0.4, 0.1472], ["Si", 0.5, 0.5, 0.1472], ["Si", 0.4, 0.8, 0.1472], ["Si", 0.7, 0.9, 0.1472], ["Si", 0.6, 0.2, 0.1472], ["Si", 0.9, 0.3, 0.1472], ["Si", 0.8, 0.6, 0.1472], ["Si", 0.1, 0.7, 0.1472], ["C", 0.25, 0.25, 0.1104], ["C", 0.35, 0.95, 0.1104], ["C", 0.45, 0.65, 0.1104], ["C", 0.55, 0.35, 0.1104], ["C", 0.65, 0.05, 0.1104], ["C", 0.75, 0.75, 0.1104], ["C", 0.85, 0.45, 0.1104], ["C", 0.95, 0.15, 0.1104], ["C", 0.05, 0.85, 0.1104], ["C", 0.15, 0.55, 0.1104], ["Si", 0.1029, 0.1979, 0.0746], ["Si", 0.2006, 0.8994, 0.0749], ["Si", 0.2967, 0.5989, 0.0723], ["Si", 0.3973, 0.3011, 0.073], ["Si", 0.4994, 0.0013, 0.0746], ["Si", 0.6029, 0.6998, 0.0725], ["Si", 0.7005, 0.402, 0.0742], ["Si", 0.7981, 0.1022, 0.0755], ["Si", 0.8971, 0.7973, 0.072], ["Si", 0.0019, 0.4995, 0.0714], ["C", 0.1521, 0.0471, 0.0386], ["C", 0.4492, 0.1487, 0.0375], ["C", 0.3438, 0.4493, 0.0333], ["C", 0.6531, 0.5483, 0.0357], ["C", 0.5496, 0.8544, 0.0366], ["C", 0.846, 0.9555, 0.0382], ["C", 0.7483, 0.2494, 0.0389], ["C", 0.055, 0.3433, 0.0373], ["C", 0.9467, 0.6486, 0.0308], ["C", 0.2481, 0.7533, 0.0378], ["Si", 0.998, 0.0075, 0.0041], ["Si", 0.3038, 0.0844, 0.0006], ["Si", 0.2022, 0.3647, 0.9957], ["Si", 0.4998, 0.5036, 0.0001], ["Si", 0.3979, 0.7942, 0.0007], ["Si", 0.692, 0.9311, 0.0032], ["Si", 0.5939, 0.2171, 0.0032], ["Si", 0.9041, 0.2868, 0.0043], ["Si", 0.801, 0.5658, 0.9927], ["Si", 0.0962, 0.7274, 0.9988], ["Ti", 0.1839, 0.2608, 0.9067], ["O", 0.0075, 0.2518, 0.8742], ["O", 0.7617, 0.2516, 0.466], ["O", 0.0157, 0.8393, 0.7223], ["Ti", 0.7864, 0.9456, 0.7905], ["O", 0.5264, 0.0361, 0.573], ["O", 0.7408, 0.6109, 0.944], ["O", 0.0356, 0.9505, 0.6275], ["Ti", 0.3464, 0.916, 0.8828], ["Ti", 0.6333, 0.5533, 0.7037], ["Ti", 0.0901, 0.992, 0.6899], ["O", 0.7026, 0.2736, 0.833], ["O", 0.2876, 0.7971, 0.7477], ["Al", 0.5343, 0.8589, 0.5951], ["Al", 0.6992, 0.1045, 0.5872], ["O", 0.4296, 0.2115, 0.7859], ["N", 0.9623, 0.1284, 0.697], ["O", 0.5498, 0.8511, 0.4656], ["Ti", 0.7067, 0.5826, 0.5847], ["O", 0.1361, 0.4174, 0.9472], ["O", 0.2227, 0.9834, 0.5718], ["O", 0.0316, 0.8481, 0.8509], ["O", 0.8604, 0.4174, 0.9749], ["O", 0.8204, 0.0152, 0.8882], ["Al", 0.8145, 0.8336, 0.5239], ["O", 0.3525, 0.9393, 0.9723], ["O", 0.3455, 0.4471, 0.4654], ["O", 0.1774, 0.0639, 0.7468], ["O", 0.0577, 0.6377, 0.4899], ["O", 0.6273, 0.0164, 0.8068], ["O", 0.5493, 0.4059, 0.7293], ["O", 0.8008, 0.7779, 0.8133], ["Al", 0.049, 0.633, 0.5491], ["O", 0.3239, 0.2582, 0.5798], ["O", 0.8495, 0.3961, 0.6931], ["N", 0.9287, 0.0776, 0.8038], ["O", 0.494, 0.1617, 0.4666], ["N", 0.4632, 0.655, 0.9699], ["O", 0.8569, 0.5009, 0.8331], ["Al", 0.1659, 0.3353, 0.5746], ["O", 0.7462, 0.2592, 0.6126], ["Al", 0.0066, 0.5793, 0.6369], ["Al", 0.0204, 0.1617, 0.7572], ["O", 0.0387, 0.872, 0.9754], ["O", 0.8027, 0.613, 0.7327], ["O", 0.0533, 0.3472, 0.4656], ["Ti", 0.9919, 0.0265, 0.8647], ["N", 0.26, 0.2177, 0.9684], ["O", 0.8843, 0.7235, 0.6519], ["O", 0.2742, 0.759, 0.4673], ["Ti", 0.3618, 0.5729, 0.5805], ["O", 0.0482, 0.0183, 0.4888], ["O", 0.6398, 0.1689, 0.6999], ["Al", 0.1372, 0.7061, 0.7374], ["O", 0.5258, 0.8788, 0.6541], ["O", 0.0995, 0.3987, 0.6281], ["O", 0.1895, 0.0601, 0.8909], ["Al", 0.6548, 0.9937, 0.9122], ["O", 0.9833, 0.3373, 0.7717], ["Al", 0.9502, 0.4896, 0.7376], ["Ti", 0.8632, 0.8799, 0.6096], ["O", 0.2012, 0.5006, 0.5506], ["N", 0.0965, 0.5592, 0.6978], ["O", 0.2939, 0.743, 0.8842], ["O", 0.5316, 0.5334, 0.5616], ["O", 0.6601, 0.5548, 0.6422], ["O", 0.9496, 0.1465, 0.9761], ["Ti", 0.9568, 0.6776, 0.833], ["O", 0.3786, 0.7658, 0.5853], ["N", 0.8331, 0.0094, 0.5572], ["O", 0.7444, 0.9024, 0.7266], ["O", 0.8041, 0.6758, 0.4942], ["O", 0.7158, 0.8585, 0.9552], ["Ti", 0.8854, 0.3247, 0.8313], ["O", 0.9745, 0.8076, 0.5534], ["O", 0.4567, 0.9913, 0.7263], ["O", 0.0612, 0.5862, 0.8761], ["Al", 0.4043, 0.8263, 0.6977], ["O", 0.5138, 0.6834, 0.712], ["Ti", 0.2287, 0.4315, 0.6714], ["O", 0.2839, 0.3922, 0.8802], ["Al", 0.3538, 0.1023, 0.5538], ["O", 0.0401, 0.6227, 0.7795], ["O", 0.3069, 0.2833, 0.6992], ["O", 0.2852, 0.0986, 0.4984], ["Al", 0.6062, 0.722, 0.9342], ["O", 0.643, 0.0793, 0.9734], ["Al", 0.2103, 0.8446, 0.6096], ["Ti", 0.036, 0.04, 0.5497], ["O", 0.2549, 0.8778, 0.6661], ["O", 0.8187, 0.9349, 0.467], ["Al", 0.8533, 0.7692, 0.7088], ["O", 0.7449, 0.0052, 0.6402], ["O", 0.3574, 0.9604, 0.825], ["O", 0.0428, 0.2174, 0.5577], ["O", 0.6203, 0.5337, 0.4662], ["Al", 0.3228, 0.9705, 0.7682], ["Ti", 0.8057, 0.2332, 0.6706], ["Ti", 0.5539, 0.1663, 0.833], ["O", 0.55, 0.3562, 0.9751], ["Al", 0.6229, 0.9877, 0.6906], ["O", 0.3588, 0.5212, 0.6399], ["Ti", 0.4694, 0.2412, 0.7278], ["Ti", 0.2138, 0.5707, 0.9045], ["N", 0.6966, 0.7748, 0.576], ["O", 0.1329, 0.68, 0.6053], ["O", 0.5222, 0.1062, 0.8898], ["O", 0.1704, 0.6544, 0.9582], ["O", 0.5405, 0.8496, 0.8973], ["O", 0.9085, 0.5502, 0.5825]]}, "definitions": "The barrier for holes is the channel's valence edge less the insulator's, and that for electrons is the insulator's conduction edge less the channel's. By our own rule, the glass's valence edge passes over one filled level for every 20 anions, which in oxides usually puts it 0.2 to 0.7 eV under the highest, and with nitrogen can put it further. Its conduction edge passes over up to as many empty levels that are spread over fewer than ten atoms.", "run_times": ["r²SCAN and HSE06 on the channel's crystal in our DFT code (8 atoms): 9 s on 16 vCPUs (AMD EPYC).", "melt, quench and vibrations of the glass with PET-MAD, 6 runs (112 atoms): 2,227 to 2,305 s each on 4 vCPUs (AMD EPYC).", "r²SCAN relaxation of the glass in our DFT code, 6 runs (112 atoms): 220 to 938 s each on 16 vCPUs (AMD EPYC).", "levels of the glass in our DFT code, once with HSE06 and twice with dielectric-dependent PBE0, 6 runs (112 atoms): 280 to 652 s each on 16 vCPUs (AMD EPYC).", "melt and quench of the insulator on the channel with PET-MAD, 10 runs (240 atoms): 618 to 1,605 s each on 16 vCPUs (AMD EPYC, Intel Xeon).", "r²SCAN relaxation of the stack in our DFT code, 10 runs (240 atoms): 84 to 164 s each on 16 vCPUs (AMD EPYC, Intel Xeon)."]}